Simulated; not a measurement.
{"formula": "TlCr(SO4)2", "space_group": "P-3", "property": "magnetocrystalline anisotropy and orbital moments", "method": {"name": "r²SCAN with spin–orbit coupling, in the projected form, by second variation", "program": "dft", "known_error": "On insulators with first-row d³ or high-spin d⁵ ions in our tests, it missed the measured anisotropy by up to 0.35 meV per magnetic atom. On eight of those in the DFT code, second variation missed by up to 0.13 meV, which was half of that crystal's measured value, and gave the wrong sign for one with a tiny anisotropy. r²SCAN has no unique form for spins that can tilt. On 60 random magnets with small cells, in the DFT code but with older PAW data and coarser k-meshes, the spin–orbit part in its multicollinear form, which we trust less, differed from the projected form's by a median of 21%, and had the other sign for 6. In the projected form, second variation came within 10% of self-consistent runs for 56 of the 58 of those that had both."}, "notes": ["These values belong to the calculated collinear order, which may well not be the real one, and another order would have others.", "With so heavy an element, second variation can be a third off a self-consistent result.", "The anisotropy is for 0 K, and includes the dipolar energy. We haven't tested the orbital moments against measurements.", "The remaining notes are on the crystal's structure and ground state.", "In our tests on oxides, the gap in r²SCAN with a U missed measured ones by 0.5 eV on average, and was about as often too wide as too narrow.", "r²SCAN+U can choose the wrong magnetic order, or give one to a crystal that really has none."], "caution": "Some of these results are doubtful; see the notes after them.", "values": {"anisotropy_constant_MJ_per_m3": -0.0072, "anisotropy_energy_meV_per_magnetic_atom": -0.0075, "easy_plane_at_right_angles_to": "c", "direction_is_clear_of_the_known_error": false, "spin_magnetisation_T": 0.21, "orbital_moments_μB": {"spins along c": {"Cr": -0.026}, "spins along a": {"Cr": -0.026}}}, "structure": {"cell": {"a": 4.792, "c": 8.39}, "sites": [["Tl", "1a", 0, 0, 0], ["Cr", "1b", 0, 0, 0.5], ["S", "2d", "1/3", "2/3", 0.3005], ["O", "2d", "1/3", "2/3", 0.127], ["O", "6g", 0.0612, 0.3572, 0.3595]], "relaxed_in": "r²SCAN+U (U = 1 eV on Cr)", "starting_structure": "a calculated one from the Open Quantum Materials Database"}, "ground_state": {"method": "r²SCAN+U", "program": "dft", "energy_above_hull_meV_per_atom": 0, "magnetic_order": "ferromagnetic", "kind_of_order_is_decided_in_this_method": false}, "notes_on_the_results": {"notes": ["Spin–orbit coupling is added to the collinear state by second variation. In r²SCAN the spin moments within atomic spheres are Cr 2.43 μB. This calculation leaves out the U, so its moments and gap differ from the ground state's. Without spin–orbit coupling, and on a rough k-mesh, the gap is about 3.2 eV.", "The spins come out lying in the plane at right angles to c. Along c they cost 0.0075 meV per magnetic atom more, so K = −0.0072 MJ/m³. K is less than semilocal functionals usually miss by in an insulator, so which direction is easier isn't settled.", "In meV per magnetic atom, the energy along a less that along c is made of +0.0093 from spin–orbit coupling in second variation and −0.0168 from the dipolar fields between the atoms (without a sample's shape). Half the change in each element's spin–orbit energy is Tl −0.0008, Cr +0.0056, S +0.0015, O +0.0029. That splits what two elements cause together equally between them, and would add up to the first part if second order were exact.", "Orbital moments are means over a site's atoms, projected on orthogonalised (Löwdin) atomic orbitals, in second variation, and positive where parallel to the atom's spin.", "The anisotropy field 2|K|/M would be 0.087 T, but no field, magnetic hardness or energy product is given as a value, since K's sign isn't settled.", "The dipolar part is summed over the spin density of the run without spin–orbit coupling. It leaves out each atom's field on itself, taking an atom to be all the points that lie nearest to it. With touching spheres as the atoms, it would be −0.0186 meV per magnetic atom, in place of −0.0168.", "In its projected form, r²SCAN sees the spin density only along the direction that is being tested, so a tilt of the spins away from that direction has no exchange field.", "The finest k-mesh has 600 points, with a smearing of 0.05 eV. The directions are compared by their free energies at that smearing. The PAW data and the cutoff, of 594 eV, are the defaults of the DFT code.", "The remaining notes are on the crystal's structure and ground state.", "The magnetic order is undecided, since the lowest states are too close to rank with confidence."]}, "run_times": {"this_property": ["r²SCAN single point (12 atoms, 75 k-points, spin-polarised): 12 s on 4 vCPUs (Intel Xeon).", "NumPy and SciPy, dipolar sum over the spin density: 8 s on 4 vCPUs (Intel Xeon).", "r²SCAN single point with force-theorem magnetic anisotropy, continued from the converged state (12 atoms, 75 k-points, 600-point k-mesh for the non-self-consistent bands, spin-polarised): 87 s on 4 vCPUs (Intel Xeon).", "Together these used 7.1 vCPU-minutes."]}}